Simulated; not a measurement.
{"formula": "CuFe2InSe4", "space_group": "I-42m", "property": "orbital make-up of the electronic states", "method": {"name": "r²SCAN, with Löwdin's projections of the states", "program": "our DFT code", "known_error": "In our tests on 61 crystals, our DFT code and VASP agreed within 0.05 eV on a centre and 1 point on a share nine times in ten, but another choice of orbitals often changes a share by 10 to 60% of itself, and typically moves a centre by 0.1 eV, or by 0.3 for an early metal's d and 0.7 for a metal's p."}, "notes": ["Our DFT code projects the states on free atoms' orbitals, made orthogonal by Löwdin's method, and our own script averages over energy, so counts and shares are approximate.", "A shell's centre is the mean energy of the middle 80% of its filled states, over all its element's atoms, and its marks are the means around their 10% and 90% points. Its count includes its share of the bonds, so a formally empty shell has one too.", "Energies are from the valence-band top, and states are counted down to −12 eV, or −17 for In 5s, In 5p and Se 4p. A shell may have gaps between its marks, so its centre is a mean and needn't be a level. Weight in a distant band can pull a mark far out, and the centre too.", "The shares of the highest filled and the lowest empty state are means over any states that are degenerate with them. Those within 0.3 eV can differ, since a flatter band nearby can outweigh that state.", "The rest of the states lies in shells that aren't named, such as most elements' outer s, or in no orbital, as between the atoms. Most metals' empty p shells aren't projected on, so their neighbours' counts and shares take in part of that weight.", "These states are calculated without spin–orbit coupling, which would split In 5p and Se 4p.", "The remaining notes are on the crystal's structure and ground state.", "r²SCAN's large moments can open a gap in a chalcogenide or pnictide of Fe, Co or Ni that is really a metal, as FeSe is, though a real gap may also be over twice as wide.", "r²SCAN can choose the wrong magnetic order, or give one to a crystal that really has none."], "values": {"filled_shells": {"Cu 3d": {"electrons_per_atom": 9.8, "centre_eV": -2.05, "lower_mark_eV": -3.8, "upper_mark_eV": -1.1}, "Fe 3d": {"electrons_per_atom": 6.4, "centre_eV": -3.31, "lower_mark_eV": -5.0, "upper_mark_eV": -0.7}, "In 5s": {"electrons_per_atom": 1.1, "centre_eV": -6.77, "lower_mark_eV": -13.2, "upper_mark_eV": -2.5}, "In 5p": {"electrons_per_atom": 1.6, "centre_eV": null, "lower_mark_eV": null, "upper_mark_eV": -1.9}, "Se 4p": {"electrons_per_atom": 4.8, "centre_eV": -3.84, "lower_mark_eV": -5.7, "upper_mark_eV": -1.5}}, "shares_within_0.3_eV_of_the_valence_band_top_percent": {"Fe 3d": 72, "Se 4p": 14, "Cu 3d": 6, "In 5p": 2, "In 5s": 1, "the rest": 4}, "shares_within_0.3_eV_of_the_conduction_band_bottom_percent": {"Fe 3d": 84, "Se 4p": 4, "In 5s": 3, "In 5p": 1, "Cu 3d": 1, "the rest": 7}, "shares_of_the_highest_filled_state_percent": {"Fe 3d": 63, "Se 4p": 21, "Cu 3d": 10, "In 5p": 2, "the rest": 4}, "shares_of_the_lowest_empty_state_percent": {"Fe 3d": 69, "In 5s": 11, "Se 4p": 6, "Cu 3d": 1, "the rest": 14}}, "structure": {"cell": {"a": 5.681, "c": 11.637}, "sites": [["Cu", "2a", 0, 0, 0], ["Fe", "4d", 0, 0.5, 0.25], ["In", "2b", 0, 0, 0.5], ["Se", "8i", 0.2344, 0.2344, 0.1293]], "relaxed_in": "r²SCAN", "starting_structure": "a calculated one from the Materials Project"}, "ground_state": {"method": "r²SCAN", "program": "our DFT code", "energy_above_hull_meV_per_atom": 55, "magnetic_order": "antiferromagnetic"}, "notes_on_the_results": {"notes": ["Part of In 5p lies far down, among the s bands, which pull its lower mark down to −13.8 eV, and can pull its centre too, which comes out at −6.31 eV, so neither is given as a value."]}, "run_times": {"this_property": ["Our DFT code, r²SCAN single point with density of states (8 atoms, 6×6×6 k-mesh, 11×11×11 k-mesh for the density of states, spin-polarised): 43 s on 16 vCPUs (AMD EPYC)."]}}